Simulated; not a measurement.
{"formula": "YSc2AgC", "space_group": "P4/mmm", "property": "plasma frequency and Fermi velocity", "method": {"name": "r²SCAN", "program": "The DFT code and BoltzTraP2 26.3.1", "known_error": "In our tests on 28 metals, its plasma frequencies missed the measured ones by 13% in the median and were mostly too high, most of all in the magnets Fe and FeSn, at 1.7 and 2.6 times the measured."}, "notes": ["BoltzTraP2 interpolated the bands from 196 irreducible k-points. The sums over the Fermi surface are at 300 K, without spin–orbit coupling. The plasma frequency is Drude's, unscreened. All electrons are taken to have one mean free path λ, which isn't calculated. Correlations that make electrons heavier are left out."], "values": {"plasma_frequency_eV": 2.88, "rms_fermi_velocity_1e5_m_per_s": 3.52, "resistivity_times_mean_free_path_1e-16_ohm_m2": 21.2, "lowest_plasma_frequency_eV": 1.9, "highest_plasma_frequency_eV": 3.26, "resistivity_times_mean_free_path_along_best_axis_1e-16_ohm_m2": 17.1, "resistivity_times_mean_free_path_along_worst_axis_1e-16_ohm_m2": 41.6}, "structure": {"cell": {"a": 4.474, "c": 5.001}, "sites": [["Y", "1a", 0, 0, 0], ["Sc", "2e", 0, 0.5, 0.5], ["Ag", "1c", 0.5, 0.5, 0], ["C", "1b", 0, 0, 0.5]], "relaxed_in": "r²SCAN", "starting_structure": "a calculated one from the Alexandria database"}, "ground_state": {"method": "r²SCAN", "program": "dft", "energy_above_hull_meV_per_atom": 57, "magnetic_order": "none"}, "notes_on_the_results": {"notes": ["The plasma frequency is 3.26 eV in the ab plane and 1.90 along c, with a root mean square of 2.88. On their own k-mesh, these sums have 0.51 states per eV and atom at the Fermi level.", "The resistivity times λ is 17.1 × 10⁻¹⁶ Ω m² in the ab plane and 41.6 along c, with a harmonic mean of 21.2."]}, "run_times": {"this_property": ["r²SCAN single point with band energies, 3 runs (5 atoms, 490 k-points): from 9 s (bands at 84 k-points) to 15 s (bands at 320 k-points) on 4 vCPUs (AMD EPYC), summing to 33 s.", "BoltzTraP2, band interpolation and Boltzmann transport, 2 runs (5 atoms, 5 bands): 4 s (84 irreducible k-points) and 4 s (196 irreducible k-points) on 4 vCPUs (AMD EPYC).", "Together these used 2.7 vCPU-minutes."]}}